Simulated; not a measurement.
{"formula": "LaScMgZn", "space_group": "P4mm", "property": "magnetic ground state among collinear orders", "method": {"name": "r²SCAN", "program": "our DFT code", "known_error": "On metals with no moment on V to Ni or in an f shell in our tests, it told rightly whether a magnet has a net moment or is an antiferromagnet in 4 of 7, gave moments to 7 of 18 that have no magnetic order, and made weak magnets' moments several times too large. Its competing phases and elements may have used any of our builds. Put on one zero, their energies agreed within 0.13 meV per atom in nine of ten, but about one magnetic run in fifty ended in another state."}, "notes": ["The moments are spins alone, and a site's is that within a sphere whose radius is about 0.4 of its atom's shortest bond."], "caution": "Some of these results are doubtful; see the notes after them.", "values": {"magnetic_order": "ferromagnetic", "kind_of_order_is_decided_in_this_method": false, "net_moment_μB_per_formula_unit": 0.28, "magnetisation_T": 0.033, "site_moments_μB": {"La": 0.17, "Sc": -0.03}, "spin_polarisation_at_fermi_level_percent": -31, "list_of_orders": [{"order": "parallel spins", "energy_meV_per_magnetic_atom": 0}, {"order": "no moments", "energy_meV_per_magnetic_atom": 9.5}]}, "structure": {"cell": {"a": 3.548, "c": 7.841}, "sites": [["La", "1a", 0, 0, 0], ["Sc", "1a", 0, 0, 0.4424], ["Mg", "1b", 0.5, 0.5, 0.6853], ["Zn", "1b", 0.5, 0.5, 0.2716]], "relaxed_in": "r²SCAN", "starting_structure": "a calculated one from the Alexandria database"}, "ground_state": {"method": "r²SCAN", "program": "our DFT code", "energy_above_hull_meV_per_atom": 60}, "repeats": [{"of": "relaxation and ground state", "report": ["VASP relaxed LaScMgZn again in r²SCAN, from our DFT code's structure but with its own starting spins, with VASP's own PAW files and energies of the elements. Our DFT code's values are in brackets.", "It has space group P4mm, with a = 3.548 Å (3.548 Å), c = 7.829 Å (7.841 Å), and no atom shifted by more than 0.005 Å within the cell.", "Formation energy: −0.209 eV per atom (−0.206).", "Volume: 24.64 Å³ per atom (24.68).", "Gap: 0.00 eV (0.00).", "Net moment: 0.28 μB per formula unit (0.28).", "Largest site moment: 0.17 μB (0.17).", "Magnetism: undecided, since a rougher run with opposed spins, which are slight within the atomic spheres, ended near or below parallel spins and wasn't followed up. The results here are for the lowest of the other states, which is ferromagnetic, with a net moment of 0.28 μB per formula unit (μ₀M = 0.033 T). The moments within atomic spheres, whose radii are about 0.4 of each atom's shortest bond and so grow with it, are La 0.17, Sc −0.04 μB. DFT often gives a metal weak moments that the real one lacks, so these may not be real.", "No state is clearly lower than this one, of those found from seven collinear starts. On the structure relaxed from parallel spins, rougher runs with fewer k-points give the states these energies in meV per La: parallel, 0; no moments, +5.9. With each relaxed and with the full k-points, the best other state lies 6.0 meV per La higher. One rougher run, whose opposed spins are slight within the atomic spheres, ended 1.7 meV per La above parallel spins, and isn't counted among the other states. So parallel spins may lead by less or not at all, and no lead is counted."], "run_times": {"this_calculation": ["VASP, r²SCAN single point, 8 runs (light settings): from 54 s (4 atoms, 75 k-points, spin-polarised) to 17 min (8 atoms, 128 k-points, spin-polarised) on 4 vCPUs, summing to 55 min.", "The learned potential PET-OMat, finite-difference Hessian to precondition DFT's relaxation, 3 runs (4 atoms): 11 to 15 s each on 4 vCPUs, summing to 37 s.", "VASP, r²SCAN relaxation, 3 runs (4 atoms): from 5.5 min (196 k-points, spin-polarised, 3 steps) to 17 min (1,152 k-points, spin-polarised, 4 steps) on 16 vCPUs (AMD EPYC), summing to 28 min.", "VASP, r²SCAN single point with band energies (4 atoms, 1,152 k-points, bands at 126 k-points, spin-polarised): 5.2 min on 16 vCPUs (AMD EPYC).", "Together these used 13 vCPU-hours."]}}], "notes_on_the_results": {"notes": ["By their coarse meshes of k-points, the list's energies can be several meV off.", "The polarisation is averaged over about 0.1 eV, and is negative since it favours the minority spin.", "The magnetic order is undecided, since a rougher run with opposed spins, which are slight within the atomic spheres, ended near or below parallel spins and wasn't followed up. The values are for the lowest of the other states. DFT often gives a metal weak moments that the real one lacks, so this one's may not be real.", "No state is clearly lower than this one, of those found from seven collinear starts. The list's distances and energies, per La, are from rougher runs with fewer k-points, on the structure relaxed from parallel spins. With the two compared states relaxed and with the full k-points, the best other state lies 6.7 meV per La higher. One rougher run, whose opposed spins are slight within the atomic spheres, ended 1.4 meV per La above parallel spins, and isn't counted among the other states. So parallel spins may lead by less or not at all."]}}